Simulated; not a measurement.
{"formula": "NbRu2Pd", "space_group": "P4/mmm", "property": "optical response and colour of a metal", "method": {"name": "r²SCAN", "program": "dft", "known_error": "In our tests on 21 metals, its reflectance near 633 nm missed the measured one by 4 percentage points in the median, but by 19 to 28 in copper, TiN and AuAl₂, and in an earlier test by 38 in VN."}, "notes": ["The spectrum is that of independent particles, without local fields or spin–orbit coupling. The free electrons' damping isn't calculated, but taken as 0.1 eV. The transitions between bands are smeared by 0.1 eV, and their lifetimes, which would smooth peaks and dips, are left out.", "A reflectance is a flat surface's at normal incidence, and the colour is that of its mirror reflection in daylight. They and ε are means over polarisations. The film is free-standing and has that mean ε, and the sunlight is AM1.5G. The sphere is far smaller than the wavelength, and a value for a range is a mean over photon energy.", "The lowest plasmon is taken as the first energy at which ε₁ rises through zero with an ε₂ under 2, or under 5 if that zero is sharp. The strongest peak of energy loss can lie far higher. Over 8 eV ε₁ often grazes zero, so the plasmon can be many eV wide, and another zero could have counted. Its energy hasn't been tested against measurement."], "structure": {"cell": {"a": 3.919, "c": 3.82}, "sites": [["Nb", "1a", 0, 0, 0], ["Ru", "2e", 0, 0.5, 0.5], ["Pd", "1c", 0.5, 0.5, 0]], "relaxed_in": "r²SCAN", "starting_structure": "a calculated one from the Alexandria database"}, "values": {"unscreened_plasma_energy_of_free_electrons_eV": 6.28, "least_unscreened_plasma_energy_over_polarisations_eV": 5.89, "polarisation_of_plasmon_and_onset": "none, as they are those of the mean ε", "lowest_plasmon_eV": 9.82, "interband_onset_eV": null, "reflectance_percent": {"450 nm": 66, "550 nm": 66, "633 nm": 66, "650 nm": 66}, "permittivity_at_633_nm": {"ε1": 1.2, "ε2": 48}, "interband_ε2": {"0.5 eV": 63, "0.75 eV": 40, "1 eV": 41, "1.25 eV": 35, "1.5 eV": 45, "2 eV": 47, "3 eV": 28, "5 eV": 8.5}, "colour_CIELAB": {"L*": 85, "a*": -1, "b*": 0, "C*": 1}, "sunlight_absorbed_by_an_opaque_piece_percent": 33, "daylight_through_a_10_nm_film_percent": 8, "width_of_hyperbolic_range_eV": 0.0, "absorption_of_a_small_sphere_in_water_um2_per_um3": {"400 to 700 nm": 7.0, "700 to 1350 nm": 3.1}, "mean_interband_ε2_from_800_to_2500_nm": 42}, "ground_state": {"method": "r²SCAN", "program": "dft", "energy_above_hull_meV_per_atom": 46, "magnetic_order": "none"}, "notes_on_the_results": {"notes": ["The free electrons' plasma energy is 6.28 eV (6.5 across c and 5.9 along c). The mean ε₁ first rises through zero at 1.14 eV, but with an ε₂ of 39 that is too damped to count as a plasmon. The lowest zero that is sharp, or has little loss, is the plasmon at 9.82 eV.", "Up to 8 eV, the mean ε₂ of the transitions between bands has a local peak of 50 at 1.8 eV. It is already over 1 at 0.3 eV, the lowest energy that is looked at, so no onset is given. A clear window, in which it stays under 1 just above the plasmon, is looked for only where the plasmon lies under 5 eV.", "At 633 nm, by axis, ε is 3.3 + 39i across c and −3.2 + 66i along c. Depending on the polarisation, it reflects 63% across c and 71% along c, a contrast of 9 points by the unrounded values.", "The absorption of a small sphere of it in water has no strong, clear peak between 0.5 and 5 eV, but rises to 44 μm² per μm³ by 5 eV. The sphere's plasmon needs ε₁ near −3.5 and a small ε₂.", "From 0.83 eV to 1.24 eV, ε₁ is negative for one polarisation and positive for another, and that is the widest of several such stretches. But to count as hyperbolic it has to be larger in size than ε₂ in both, and no such range is 0.05 eV wide. Within that stretch it comes nearest at 1.08 eV, where ε is −12 + 41i across c and 12 + 43i along c."]}, "run_times": {"this_property": ["r²SCAN single point with independent-particle optics (4 atoms, 972 k-points, 72 bands, k·p interpolation between the k-points): 47 s on 4 vCPUs (AMD EPYC)."]}}